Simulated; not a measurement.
{"formula": "La2MnTaN5", "space_group": "Cmc2_1", "property": "Bader charges", "method": {"name": "r²SCAN, with Bader's analysis of the density", "program": "our DFT code", "known_error": "In our tests on over 100 crystals, our DFT code's and VASP's mean charges of an element differed by 0.01 e in the median, and by about 0.3 e at most, in perchlorates, where our DFT code's match a calculation with all the electrons."}, "notes": ["Sites are numbered by element in the order of the structure's list, and are given only where an element's atoms differ by 0.05 e or more.", "A Bader charge is not an oxidation state: in a salt it's usually smaller, and in an alloy it also counts how the atoms share the space.", "Our own script averages the atoms' charges, and gives any maximum of the density on a bond between two like atoms of a non-metal or metalloid to those atoms.", "Electrons between the atoms, as in an electride, count as an atom's unless the density has a maximum there.", "The values leave out spin–orbit coupling.", "The remaining notes are on the crystal's structure and ground state.", "r²SCAN can give a metal moments that are too large, or that the real one lacks, and can choose the wrong order."], "caution": "The crystal's structure or ground state is in some doubt; see the notes after the results.", "structure": {"cell": {"a": 3.336, "b": 14.263, "c": 10.407}, "sites": [["La", "4a", 0, 0.1159, 0], ["La", "4a", 0, 0.1309, 0.3666], ["Mn", "4a", 0, 0.4481, 0.2478], ["Ta", "4a", 0, 0.2064, 0.6632], ["N", "4a", 0, 0.0409, 0.677], ["N", "4a", 0, 0.2967, 0.0365], ["N", "4a", 0, 0.3224, 0.3018], ["N", "4a", 0, 0.3386, 0.6825], ["N", "4a", 0, 0.5008, 0.4017]], "relaxed_in": "r²SCAN", "starting_structure": "a calculated one from the Alexandria database"}, "values": {"mean_charges_e": {"La": 1.91, "Mn": 1.49, "Ta": 2.45, "N": -1.55}, "charges_of_unlike_sites_e": {"N1": -1.43, "N2": -1.68, "N3": -1.58, "N4": -1.63, "N5": -1.45}, "mean_basin_volumes_Å3": {"La": 18.1, "Mn": 8.4, "Ta": 10.6, "N": 13.7}}, "ground_state": {"method": "r²SCAN", "program": "our DFT code", "energy_above_hull_meV_per_atom": 81, "magnetic_order": "ferrimagnetic", "kind_of_order_is_decided_in_this_method": false}, "notes_on_the_results": {"notes": ["The remaining notes are on the crystal's structure and ground state.", "In its magnetic order, a distortion shifts atoms by up to 0.09 Å, which is averaged out in the structure that is given.", "The ground state's bands, in r²SCAN, touch or overlap only slightly, and that functional can close a real gap."]}, "run_times": {"this_property": ["Our DFT code, r²SCAN single point with Bader charges (72 atoms, 144 k-points, spin-polarised): 1.9 h on 16 vCPUs (Intel Xeon)."]}}